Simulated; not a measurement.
{"formula": "RbP4N7", "space_group": "Pnma", "property": "electronic permittivity and Born charges", "method": {"name": "HSE06 perturbation theory, with the ions held, on the structure from r²SCAN", "program": "dft", "known_error": "In our tests of HSE06 on 19 crystals without moments, the electronic permittivity was typically 2% from the measured one, and at worst 35% too low."}, "notes": ["The indices and the reflectance, at normal incidence, hold well below the gap and above the vibrations, and the polarisability is by Clausius and Mossotti's relation. A single permittivity is a mean over directions, and the single index and the reflectance follow from the mean electronic permittivity. The principal indices are listed lowest first, and the birefringence is their spread.", "Tensors have x along a and y in the plane of a and b, and a Born tensor is that of the atom at its site's listed position, with a row for each direction of the field. An element's sites are numbered in the structure's order.", "The structure's stability wasn't tested in HSE06.", "The remaining notes are on the crystal's structure and ground state.", "The gap in r²SCAN is typically 20 to 30% too narrow, by our tests."], "caution": "Some of these results are doubtful; see the notes after them.", "structure": {"cell": {"a": 9.913, "b": 12.34, "c": 4.695}, "sites": [["Rb", "4c", 0.1476, 0.25, 0.2273], ["P", "8d", 0.0885, 0.6301, 0.2143], ["P", "8d", 0.1567, 0.4999, 0.7217], ["N", "4c", 0.3714, 0.25, 0.7967], ["N", "8d", 0.0601, 0.1005, 0.6802], ["N", "8d", 0.1137, 0.6059, 0.8842], ["N", "8d", 0.2004, 0.5439, 0.3863]], "relaxed_in": "r²SCAN", "starting_structure": "a calculated one from the Materials Project"}, "values": {"electronic_permittivity": 3.81, "refractive_index": 1.95, "principal_refractive_indices": [1.94, 1.957, 1.957], "birefringence": 0.018, "reflectance_below_the_gap": 0.104, "electronic_polarisability_Å3_per_formula_unit": 16.6, "electronic_permittivity_tensor": [[3.83, 0, 0], [0, 3.83, 0], [0, 0, 3.76]], "born_charges_e": [{"site": "Rb", "mean": 1.31, "tensor": [[1.32, 0, -0.05], [0, 1.34, 0], [-0.06, 0, 1.27]]}, {"site": "P1", "mean": 4.25, "tensor": [[4.05, -0.2, -0.48], [0.65, 4.93, 0.72], [0.09, -0.09, 3.76]]}, {"site": "P2", "mean": 3.9, "tensor": [[4.24, 0.54, 0.25], [0.12, 3.37, 0.07], [-0.11, 0.3, 4.09]]}, {"site": "N1", "mean": -2.61, "tensor": [[-1.55, 0, 0.07], [0, -4.8, 0], [0.12, 0, -1.47]]}, {"site": "N2", "mean": -2.53, "tensor": [[-3.47, 1.28, 0.26], [1.05, -2.44, 0.06], [0.26, 0, -1.69]]}, {"site": "N3", "mean": -2.43, "tensor": [[-1.78, 0.38, 0.45], [0.19, -2.36, -1.02], [0.39, -0.99, -3.17]]}, {"site": "N4", "mean": -2.53, "tensor": [[-2.93, 0.59, 0.51], [0.47, -1.77, 0.4], [0.11, 0.62, -2.89]]}]}, "ground_state": {"method": "r²SCAN", "program": "dft", "energy_above_hull_meV_per_atom": 0, "magnetic_order": "none"}, "notes_on_the_results": {"notes": ["Those differ slightly, which adds to the error of any difference between the runs, and can by itself fail a check.", "The field's k-mesh was a little too coarse. So HSE06's response is corrected by two thirds of the change that r²SCAN shows from that mesh to a converged one, since HSE06's electronic permittivity changed by about that share in our tests. Uncorrected, the mean electronic permittivity is 3.79.", "The remaining notes are on the crystal's structure and ground state.", "Learned potentials relaxed some other structures of this formula and put them higher, and DFT didn't calculate them, so one may still be lower."]}, "run_times": {"this_property": ["HSE06 single point (48 atoms, 6 k-points): 19 s on 16 vCPUs (Intel Xeon).", "HSE06 DFPT permittivity and Born charges with their ground state (48 atoms, 6 k-points): 20 min on 16 vCPUs (Intel Xeon).", "r²SCAN DFPT permittivity and Born charges with their ground state (48 atoms, 6 k-points): 98 s on 16 vCPUs (Intel Xeon).", "r²SCAN DFPT permittivity and Born charges with their ground state (48 atoms, 16 k-points, further k-points of its own for the field's response): 33 s on 16 vCPUs (AMD EPYC).", "Together these used 6.0 vCPU-hours."]}}